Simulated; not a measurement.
{"defect": "N in place of Si", "passivant": "H", "place": "2.1 Å into the Si from interface 1, Si(001) under Si₃N₄", "stack": "Si₃N₄ on Si(001)", "series": ["H beside N on the Si site of Si in a stack of Si₃N₄ on Si(001), by its depth at interface 1, Si(001) under Si₃N₄"], "model": "The clean cell has 253 atoms and is 11.5 × 11.5 Å in the plane. It repeats 19 Å of Si and 10 Å of amorphous Si₃N₄, with no vacuum. In the plane the Si has r²SCAN's lattice constant (a = 5.444 Å). The film is one small network of about 2.9 g/cm³, which stands in for the glass. 12% of its atoms are H, which its band edges and permittivity leave out. The channel's atoms with one, two and three bonds to N number 1, 6 and 2 at interface 1, and 2, 5 and 3 at interface 2. The cell has one twofold N atom and one fourfold N atom. The cell is one of 48 networks that were annealed by switching bonds under a model of springs, with 18 H atoms on chosen sorts of site. The learned potential PET-MAD relaxed the lowest, and r²SCAN chose among eight for a low energy, a clean gap, a small field in the channel and a usual density. The cell was aged until 47 anneals and pushes with PET-MAD proposed nothing that r²SCAN put 0.01 eV lower. r²SCAN then relaxed its atoms and its period. A real interface has many local structures, and this is only one.", "method": "Plane-wave PAW DFT in our DFT code, with waves that fade out about a cutoff of 510 eV and end at 561, the one k-point (¼, ¼, ¼) and 0.01 eV of Gaussian smearing. The meta-GGA r²SCAN and the screened hybrid HSE06 each relaxed all the atoms, at a fixed lattice. The learned potential PET-MAD, which knows no charge, relaxed 94 starts of the bare defect and 84 with the passivant, and proposed their forms. Rough neutral single points, and then the relaxed states' orbitals, suggested which charges could be stable with the Fermi level between about -1.5 and 2.7 eV on HSE06's scale below. No charge past ±4 was tried, nor past ±2 in a cell that differs from the clean one only by an O atom or an added H. r²SCAN relaxed the likeliest forms, and any that were built by rule, with the charge +1, 0, −1, −2 or −3 when bare and +2, +1, 0, −1 or −2 with the passivant. In each charge that the bare defect or the passivated one held, it also relaxed any new form among the lowest two that another learned potential found from those forms and 32 or more distortions. For the bare and the passivated defect that search had two rounds, whose starts and forms are counted together, repeats included. The second had more and other distortions, and handed up to twice as many forms to r²SCAN. HSE06 relaxed the lowest of them, and further starts. Each charge's lowest state was then solved again with a free spin and a search for lower electronic states. A charge counts only if it stays at the defect, and its periodic images are removed by this study's own solution of Komsa and Pasquarello's model for layered dielectrics. The single points are only of the charges that HSE06 holds. So small a cell can't show a shallow level. A layer's band edges are calculated apart, in the same functional on a k-mesh, and lined up by the potential at its inner atoms. They are the bulk material's, and lack a thin layer's confinement, though a monolayer's are those of the lone sheet. A crystal's have r²SCAN's shift from spin–orbit coupling, which nothing else has, and a glass's lie in the tails of its bands. No energy has vibrations or temperature.", "known_errors": "Against 10 measured activation energies of H₂'s reaction with dangling bonds and of the H's loss, with zero-point terms, HSE06 was 0.35 eV off on average (16% of their size). That missed our marks, but beat predicting no change between like cases. The others' mean misses were: HISS 0.36 eV (17%), r²SCAN 0.39 eV (18%). At the Si and Ge of a channel, its barriers counted from H₂ in the gas were on average 0.33 eV too low (21%), and its energies to free an H atom 0.48 eV too high (18%). Some of the measured barriers count from H₂ dissolved in the oxide, which could move that first error by 0.1 eV (6%) either way. Those are all in Si, SiGe, SiC or SiO₂, and no other material's, passivant's or step's energy was checked. r²SCAN's anharmonic X–H stretches were on average 2.6% from 12 measured ones, some of them on free surfaces. That failed our check, as it did no better between like cases than predicting no change. Against 10 measured levels of dangling bonds at Si and SiC under SiO₂, HSE06 was 0.58 eV off on average (28% of the gap). That failed our check, as it did no better between like cases than predicting no change. On Si its +1/0 levels were on average 0.31 eV too low (28%), and its 0/−1 levels 0.13 eV too high (12%). On SiC those of a C adatom over a second-layer C, which may not be the measured centre, were 2.01 eV too high (62%). Against 46 measured levels of main-group defects in bulk crystals, placed in the middle of such stacks' channels, HSE06 gave a value for 43, and was 0.13 eV off on average (7% of the gap). That missed our marks, but beat predicting no change between like cases. Against 24 measured levels of transition metals placed likewise, HSE06 was 0.18 eV off on average (13% of the gap). That passed our check. Against 9 measured levels in insulators, which are less surely assigned, HSE06 gave a value for 7, and was 0.54 eV off on average (8% of the insulator's calculated gap), mostly too low. That missed our marks, but beat predicting no change between like cases. Against 36 measured valence offsets at insulators, HSE06 was 0.73 eV off on average (36% of their size), mostly too low. That missed our marks, but beat predicting no change between like cases. HSE06's isotropic hyperfine couplings were a median of 22% from 9 measured ones. That missed our marks, but beat predicting no change between like cases. This stack's HSE06 barrier for holes from Si into amorphous Si₃N₄, as a mean over its interfaces, is 0.43 eV (23%) under the median of 5 laboratories' measurements. This stack's HSE06 barrier for electrons from the valence edge of Si into amorphous Si₃N₄, as a mean over its interfaces, is 0.20 eV (6%) under one laboratory's measurement. At the nitride's K centre (a dangling bond on Si with three N behind it), HSE06 had the neutral's spin on that Si, as measured, at 6 of 6 sites, and the measured negative U at 2 of 6 sites (with no value at 1). The mean of its two levels was 1.22 eV too low (27% of the gap). This is no independent check. A 4×4 k-mesh moved r²SCAN's formation energies of seven defects by up to 0.03 eV (about 1%) in a stack on Si that is 12 Å wide, and a Si vacancy's by 0.18 eV (about 5%) in one of 11 Å. The search for forms had one round unless the method says two, and it can miss a lower one, above all in a glass. After one round, a harder search put some charge over 0.1 eV lower in r²SCAN in 18 of 70 random defects, by 0.55 eV on average (19% of those formation energies) and up to 1.3. After two, a third round did so in 8 of 50 others, by 0.47 eV on average (23% of those formation energies) and up to 1.0. A state with fewer than two unpaired electrons had our DFT code's light search for lower electronic states, and its standard one lowered none of 180 such states. In 139 defects, VASP's r²SCAN levels on the same structures differed by 0.02 eV on average (0.8% of the first layer's HSE06 gap). In 73 cases drawn at random, a wider search from another seed found a passivated form over 0.1 eV lower in r²SCAN for 21, by up to 3.44 eV (74% of its binding energy). In 69 cases, VASP's r²SCAN binding energy on the same structures differed by 0.03 eV on average (0.5%).", "notes": ["The lone interstitial: In HSE06's charge +1 it brings the new bonds Si55–H254 and Si65–H254. In HSE06's charge −1 it brings the new bond Si55–H254.", "At a level outside the gap of Si, one of the two charges would in time give its carrier to those bands. It stays at the defect here, since this thin cell's gap is wider or its own atoms hold it.", "Bare: In HSE06 these atoms have left their sites in the clean stack, by up to 2.3 Å: in charge +1, 0 and −1, N254 and Si103; in charge −2, N254 and Si110. The energies and levels of such a charge include that rearrangement.", "With the passivant: In HSE06 these atoms have left their sites in the clean stack, by up to 2.3 Å: in charge +2 and +1, N254, Si103 and N225; in charge 0, N254 and Si103; in charge −1, N254 and Si110. The energies and levels of such a charge include that rearrangement.", "With the passivant: In charge −1 it lies 1.1 Å into the Si from interface 1, Si(001) under Si₃N₄."], "conventions": "Edges, levels and orbitals count from each functional's own valence edge of Si, where that layer comes nearest to the bare defect, though a lone interstitial inside that layer counts from the edge at its own place. A built-in field makes that edge vary with depth, which moves any energy that changes the charge. A binding energy is what it takes to remove the passivant, and a reaction energy is negative where passivation gives energy off. An energy at an edge or at mid-gap has the Fermi level there in Si, and each defect in its lowest held charge. Atoms keep their numbers in the clean stack, added ones follow those, and z runs across the layers. Each near atom is at its periodic image nearest the defect, so a bond may cross the cell's edge. An IAO charge is an atom's charge in our DFT code's intrinsic atomic orbitals.", "band_edges_eV": {"HSE06": {"Si": {"valence": 0.0, "conduction": 1.13}, "amorphous Si₃N₄": {"valence": -1.52, "conduction": 2.92}}, "HISS": {"Si": {"valence": 0.0, "conduction": 1.41}, "amorphous Si₃N₄": {"valence": -1.8, "conduction": 3.47}}, "TASK": {"Si": {"valence": 0.0, "conduction": 1.0}, "amorphous Si₃N₄": {"valence": -1.41, "conduction": 3.1}}, "r²SCAN": {"Si": {"valence": 0.0, "conduction": 0.76}, "amorphous Si₃N₄": {"valence": -1.18, "conduction": 2.37}}, "G₀W₀ from HSE06, in the bulk crystal, on HSE06's scale, with no like correction to the defect's levels": {"known_error": "G₀W₀'s edges aren't shown to be better than the hybrids'. It has no vertex terms or vibrations, its gap of Si is 1.41 eV, or 26% over the 1.12 measured at room temperature, and a start from r²SCAN made seven crystals' gaps 6 to 15% narrower.", "Si": {"valence": -0.55, "conduction": 0.86}}}, "binding_energy_eV": {"against a free H atom": {"with both in charge +1": {"HSE06": 2.19, "HISS": 2.48, "r²SCAN": 2.25}, "with both in charge 0": {"HSE06": 3.52, "HISS": 3.68, "r²SCAN": 3.49}, "with both in charge −1": {"HSE06": 2.82, "HISS": 3.08, "r²SCAN": 2.94}, "with both in charge −2": {"HSE06": 2.17, "HISS": 2.34, "r²SCAN": 2.22}, "at the valence edge": {"HSE06": 2.93, "HISS": 3.04, "r²SCAN": 3.2}, "at mid-gap": {"HSE06": 3.49, "HISS": 3.68, "r²SCAN": 3.49}, "at the conduction edge": {"HSE06": 3.3, "HISS": 3.47, "r²SCAN": 3.42}}, "against interstitial H, as found at one place 8.5 Å into the Si": {"at the valence edge, where HSE06 gives that the charge +1": {"HSE06": 1.41, "r²SCAN": 1.82}, "at mid-gap, where HSE06 gives that the charge +1": {"HSE06": 2.53, "r²SCAN": 2.5}, "at the conduction edge, where HSE06 gives that the charge −1": {"HSE06": 2.36, "r²SCAN": 2.52}}}, "reaction_energy_at_mid-gap_eV": {"exchanging atoms with H₂ molecules": {"HSE06": -1.23, "HISS": -1.42, "r²SCAN": -1.16}}, "effect on the gap of Si": {"bare, it has a deep level in the gap; with the passivant, it is neutral across the gap": ["HSE06", "HISS", "TASK", "r²SCAN"]}, "lowest_held_charges_as_the_Fermi_level_rises_through_that_gap": {"bare": {"HSE06": ["+1", "0", "−1"], "HISS": ["+1", "0", "−1", "−2"], "TASK": ["+1", "0", "−1"], "r²SCAN": ["+1", "0", "−1"]}, "passivated": {"HSE06": ["0"], "HISS": ["0"], "TASK": ["0"], "r²SCAN": ["0"]}}, "charge_transition_levels_eV": {"bare": {"+1/0": {"HSE06": 0.59, "HISS": 0.64, "TASK": 0.28, "r²SCAN": 0.29}, "0/−1": {"HSE06": 0.9, "HISS": 1.25, "TASK": 0.79, "r²SCAN": 0.68}, "−1/−2": {"HSE06": 1.22, "HISS": 1.35, "TASK": 1.05, "r²SCAN": 0.83}}, "passivated": {"+2/+1, which are never the lowest together in HSE06": {"HSE06": 0.04, "HISS": 0.1, "TASK": -0.18, "r²SCAN": -0.14}, "+2/0": {"HSE06": -0.35, "HISS": -0.23, "TASK": -0.72, "r²SCAN": -0.54}, "+1/0, which are never the lowest together in HSE06": {"HSE06": -0.74, "HISS": -0.56, "TASK": -1.26, "r²SCAN": -0.95}, "0/−1": {"HSE06": 1.6, "HISS": 1.85, "TASK": 1.58, "r²SCAN": 1.23}, "−1/−2": {"HSE06": 1.87, "HISS": 2.1, "TASK": 1.41, "r²SCAN": 1.55}}}, "agreement_of_the_functionals": {"spread_of_the_binding_energy_at_mid-gap": "0.19 eV, or 5% of HSE06's binding energy", "all_give_the_reaction_with_the_elements_one_sign": true}, "bare_at_mid-gap_in_HSE06": [{"charge": "+1", "net_spin_moment_mu_B": 0, "atoms": [{"atom": "N254", "bonds_angstrom": {"Si93": 1.994, "Si117": 2.001, "Si103": 2.002, "Si91": 2.017}, "bond_angles_degrees": [100.4, 101.0, 103.7, 111.3, 120.5, 120.7], "iao_charge": -0.83}, {"atom": "Si91", "bonds_angstrom": {"N254": 2.017, "Si101": 2.384, "Si88": 2.394, "Si82": 2.434}, "bond_angles_degrees": [101.3, 102.0, 107.6, 110.0, 115.0, 119.6], "iao_charge": 0.32, "iao_charge_in_the_clean_stack": 0.0}, {"atom": "Si103", "bonds_angstrom": {"N225": 1.754, "N219": 1.771, "N254": 2.002, "Si184": 2.47}, "bond_angles_degrees": [95.7, 98.1, 105.1, 105.3, 127.3, 128.1], "iao_charge": 0.97, "iao_charge_in_the_clean_stack": -0.07}, {"atom": "Si93", "bonds_angstrom": {"N254": 1.994, "Si100": 2.379, "Si85": 2.381, "Si90": 2.39}, "bond_angles_degrees": [102.4, 104.2, 105.0, 110.5, 115.2, 118.0], "iao_charge": 0.3, "iao_charge_in_the_clean_stack": -0.01}, {"atom": "Si117", "bonds_angstrom": {"N254": 2.001, "Si108": 2.363, "Si158": 2.473, "Si115": 2.543}, "bond_angles_degrees": [101.6, 105.0, 110.8, 111.3, 112.5, 114.8], "iao_charge": 0.21, "iao_charge_in_the_clean_stack": -0.11}, {"atom": "Si184", "bonds_angstrom": {"N228": 1.656, "N238": 1.69, "N229": 1.74, "Si103": 2.47}, "bond_angles_degrees": [98.5, 100.1, 103.5, 109.1, 122.9, 124.3], "iao_charge": 1.17, "iao_charge_in_the_clean_stack": 1.45}, {"atom": "N225", "bonds_angstrom": {"Si103": 1.754, "Si104": 1.815, "Si110": 1.872}, "bond_angles_degrees": [115.5, 119.9, 123.8], "iao_charge": -1.0, "iao_charge_in_the_clean_stack": -1.06}], "new_bonds_angstrom": {"Si91–N254": 2.02, "Si93–N254": 1.99, "Si103–Si184": 2.47, "Si103–N219": 1.77, "Si103–N225": 1.75, "Si103–N254": 2.0, "Si104–N225": 1.82, "Si117–N254": 2.0}, "broken_bonds_angstrom": {"Si91–Si103": 3.32, "Si93–Si103": 3.47, "Si103–Si117": 3.08, "Si184–N225": 3.22}, "largest_move_of_a_host_atom_angstrom": {"within 5 Å": 2.1, "beyond": 0.49}, "included_correction_for_periodic_images_eV": 0.08}], "passivated_in_HSE06": [{"charge": "+2", "net_spin_moment_mu_B": 0, "atoms": [{"atom": "N254", "bonds_angstrom": {"Si103": 1.818, "Si93": 1.846, "Si117": 1.85}, "bond_angles_degrees": [107.7, 108.1, 123.6], "iao_charge": -0.97}, {"atom": "H255", "bonds_angstrom": {"N225": 1.017}, "iao_charge": 0.31}, {"atom": "Si91", "bonds_angstrom": {"Si82": 2.317, "Si88": 2.325, "Si101": 2.34}, "bond_angles_degrees": [114.5, 116.1, 118.1], "iao_charge": 0.23, "iao_charge_in_the_clean_stack": 0.0}, {"atom": "Si103", "bonds_angstrom": {"N225": 1.732, "N219": 1.754, "N254": 1.818, "Si184": 2.507}, "bond_angles_degrees": [95.4, 99.0, 106.3, 113.7, 116.2, 125.7], "iao_charge": 1.03, "iao_charge_in_the_clean_stack": -0.07}, {"atom": "Si93", "bonds_angstrom": {"N254": 1.846, "Si100": 2.341, "Si85": 2.405, "Si90": 2.41}, "bond_angles_degrees": [101.5, 102.9, 103.0, 103.1, 119.4, 124.0], "iao_charge": 0.39, "iao_charge_in_the_clean_stack": -0.01}, {"atom": "Si117", "bonds_angstrom": {"N254": 1.85, "Si108": 2.368, "Si158": 2.455, "Si115": 2.49}, "bond_angles_degrees": [102.0, 102.1, 110.4, 111.9, 112.8, 116.9], "iao_charge": 0.28, "iao_charge_in_the_clean_stack": -0.11}, {"atom": "Si110", "bonds_angstrom": {"N201": 1.662, "Si102": 2.229, "Si101": 2.394}, "bond_angles_degrees": [106.9, 118.2, 134.0], "iao_charge": 0.66, "iao_charge_in_the_clean_stack": 0.8}, {"atom": "N225", "bonds_angstrom": {"H255": 1.017, "Si103": 1.732, "Si104": 1.757}, "bond_angles_degrees": [105.8, 106.5, 143.8], "iao_charge": -0.98, "iao_charge_in_the_clean_stack": -1.06}], "new_bonds_angstrom": {"Si93–N254": 1.85, "Si103–Si184": 2.51, "Si103–N219": 1.75, "Si103–N225": 1.73, "Si103–N254": 1.82, "Si104–N225": 1.76, "Si117–N254": 1.85, "N225–H255": 1.02}, "broken_bonds_angstrom": {"Si91–Si103": 4.13, "Si93–Si103": 3.23, "Si103–Si117": 2.96, "Si110–N225": 3.48, "Si184–N225": 3.26}, "largest_move_of_a_host_atom_angstrom": {"within 5 Å": 2.09, "beyond": 0.33}, "localised_orbitals": [{"eV": 0.2, "spin": "both", "filling": 0.0, "share_on_the_near_atoms": 0.51, "largest_shares": {"Si91": 0.38}}], "included_correction_for_periodic_images_eV": 0.23}, {"charge": "+1", "net_spin_moment_mu_B": 1, "atoms": [{"atom": "N254", "bonds_angstrom": {"Si103": 1.795, "Si117": 1.827, "Si93": 1.833}, "bond_angles_degrees": [109.4, 110.6, 124.9], "iao_charge": -0.98}, {"atom": "H255", "bonds_angstrom": {"N225": 1.017}, "iao_charge": 0.31}, {"atom": "Si91", "bonds_angstrom": {"Si82": 2.324, "Si88": 2.332, "Si101": 2.337}, "bond_angles_degrees": [109.9, 112.0, 113.8], "iao_charge": -0.01, "iao_charge_in_the_clean_stack": 0.0}, {"atom": "Si103", "bonds_angstrom": {"N225": 1.731, "N219": 1.754, "N254": 1.795, "Si184": 2.505}, "bond_angles_degrees": [95.4, 99.0, 105.3, 115.3, 115.7, 125.2], "iao_charge": 1.04, "iao_charge_in_the_clean_stack": -0.07}, {"atom": "Si93", "bonds_angstrom": {"N254": 1.833, "Si100": 2.336, "Si85": 2.409, "Si90": 2.415}, "bond_angles_degrees": [100.6, 100.7, 103.2, 103.5, 120.3, 125.2], "iao_charge": 0.39, "iao_charge_in_the_clean_stack": -0.01}, {"atom": "Si117", "bonds_angstrom": {"N254": 1.827, "Si108": 2.373, "Si158": 2.447, "Si115": 2.477}, "bond_angles_degrees": [100.4, 102.7, 110.3, 111.1, 113.9, 117.9], "iao_charge": 0.3, "iao_charge_in_the_clean_stack": -0.11}, {"atom": "Si110", "bonds_angstrom": {"N201": 1.669, "Si102": 2.23, "Si101": 2.388}, "bond_angles_degrees": [106.4, 119.8, 133.2], "iao_charge": 0.66, "iao_charge_in_the_clean_stack": 0.8}, {"atom": "N225", "bonds_angstrom": {"H255": 1.017, "Si103": 1.731, "Si104": 1.758}, "bond_angles_degrees": [105.9, 106.5, 144.4], "iao_charge": -0.98, "iao_charge_in_the_clean_stack": -1.06}], "new_bonds_angstrom": {"Si93–N254": 1.83, "Si103–Si184": 2.5, "Si103–N219": 1.75, "Si103–N225": 1.73, "Si103–N254": 1.8, "Si104–N225": 1.76, "Si117–N254": 1.83, "N225–H255": 1.02}, "broken_bonds_angstrom": {"Si91–Si103": 4.0, "Si93–Si103": 3.22, "Si103–Si117": 2.98, "Si110–N225": 3.51, "Si184–N225": 3.26}, "largest_move_of_a_host_atom_angstrom": {"within 5 Å": 2.11, "beyond": 0.34}, "hirshfeld_spins": {"Si91": 0.49}, "hyperfine_couplings_MHz": [{"atom": "Si91", "isotope": "Si-29", "isotropic": -325.3, "principal_values": [-453.7, -261.7, -260.6]}, {"atom": "Si74", "isotope": "Si-29", "isotropic": -31.6, "principal_values": [-41.5, -27.3, -26.1]}, {"atom": "N254", "isotope": "N-14", "isotropic": 27.1, "principal_values": [24.3, 24.5, 32.5]}, {"atom": "Si101", "isotope": "Si-29", "isotropic": 11.1, "principal_values": [9.8, 10.4, 13.1]}], "localised_orbitals": [{"eV": 0.93, "spin": "down", "filling": 0.0, "share_on_the_near_atoms": 0.46, "largest_shares": {"Si110": 0.22, "Si91": 0.08, "Si101": 0.05, "Si92": 0.05}}, {"eV": 0.96, "spin": "up", "filling": 0.0, "share_on_the_near_atoms": 0.46, "largest_shares": {"Si110": 0.3, "N201": 0.07, "Si101": 0.05}}], "included_correction_for_periodic_images_eV": 0.08}, {"charge": "0", "net_spin_moment_mu_B": 0, "atoms": [{"atom": "N254", "bonds_angstrom": {"Si103": 1.784, "Si93": 1.818, "Si117": 1.825}, "bond_angles_degrees": [112.7, 112.9, 134.1], "iao_charge": -0.99}, {"atom": "H255", "bonds_angstrom": {"N219": 1.013}, "iao_charge": 0.3}, {"atom": "Si93", "bonds_angstrom": {"N254": 1.818, "Si100": 2.309, "Si90": 2.385, "Si85": 2.415}, "bond_angles_degrees": [100.1, 102.3, 104.4, 106.5, 118.2, 123.5], "iao_charge": 0.4, "iao_charge_in_the_clean_stack": -0.01}, {"atom": "Si103", "bonds_angstrom": {"N254": 1.784, "N225": 1.791, "Si91": 2.426, "Si104": 2.584}, "bond_angles_degrees": [92.5, 93.6, 109.5, 111.5, 124.2, 125.7], "iao_charge": 0.8, "iao_charge_in_the_clean_stack": -0.07}, {"atom": "Si117", "bonds_angstrom": {"N254": 1.825, "Si108": 2.435, "Si158": 2.446, "Si115": 2.464}, "bond_angles_degrees": [97.8, 102.3, 111.2, 111.9, 114.6, 118.1], "iao_charge": 0.3, "iao_charge_in_the_clean_stack": -0.11}], "new_bonds_angstrom": {"Si93–N254": 1.82, "Si103–Si104": 2.58, "Si103–N225": 1.79, "Si103–N254": 1.78, "Si117–N254": 1.82, "N219–H255": 1.01}, "broken_bonds_angstrom": {"Si93–Si103": 3.0, "Si103–Si117": 3.32}, "largest_move_of_a_host_atom_angstrom": {"within 5 Å": 1.51, "beyond": 0.22}, "included_correction_for_periodic_images_eV": 0.0, "near_atoms_angstrom": {"N254": [-1.18, -0.31, -0.96], "H255": [1.18, 0.31, 0.96], "Si103": [0.2, -1.43, -0.86], "N219": [0.54, 1.01, 1.31], "N225": [0.62, -2.39, 0.6], "Si109": [0.64, 2.56, 0.45], "Si93": [-1.04, 0.85, -2.35], "Si117": [-2.78, -0.19, -0.09], "Si186": [-0.35, 0.54, 2.75], "Si104": [2.67, -0.81, -1.29], "Si100": [-1.0, 2.85, -1.19], "Si184": [0.1, -2.3, 2.31], "N229": [0.51, -0.9, 3.34], "Si158": [-2.72, -1.28, 2.09], "Si115": [-2.93, 2.27, -0.01], "Si91": [-0.66, -2.91, -2.57], "H119": [-2.9, -2.7, -0.3], "N239": [-0.68, 2.09, 3.36], "Si85": [0.88, 0.97, -3.8], "Si105": [2.82, 2.85, -0.77], "Si90": [-2.85, 1.0, -3.9], "Si108": [-4.8, -0.79, -1.32]}}, {"charge": "−1", "net_spin_moment_mu_B": 1, "atoms": [{"atom": "N254", "bonds_angstrom": {"Si110": 1.752, "Si103": 1.757, "Si91": 1.767}, "bond_angles_degrees": [113.5, 115.2, 129.6], "iao_charge": -1.04}, {"atom": "H255", "bonds_angstrom": {"N225": 1.01}, "iao_charge": 0.32}, {"atom": "Si101", "bonds_angstrom": {"Si92": 2.288, "Si91": 2.316, "Si116": 2.344}, "bond_angles_degrees": [103.1, 116.7, 119.7], "iao_charge": -0.06, "iao_charge_in_the_clean_stack": -0.08}, {"atom": "Si91", "bonds_angstrom": {"N254": 1.767, "Si101": 2.316, "Si82": 2.358, "Si88": 2.424}, "bond_angles_degrees": [98.1, 99.0, 106.4, 106.9, 116.6, 130.0], "iao_charge": 0.45, "iao_charge_in_the_clean_stack": 0.0}, {"atom": "Si103", "bonds_angstrom": {"N254": 1.757, "N219": 1.857, "Si117": 2.316, "Si93": 2.395}, "bond_angles_degrees": [99.1, 101.3, 102.1, 112.1, 116.6, 123.9], "iao_charge": 0.82, "iao_charge_in_the_clean_stack": -0.07}, {"atom": "Si110", "bonds_angstrom": {"N225": 1.7, "N254": 1.752, "Si104": 2.324, "Si102": 2.497}, "bond_angles_degrees": [92.0, 100.1, 110.2, 113.1, 113.2, 128.0], "iao_charge": 0.79, "iao_charge_in_the_clean_stack": 0.8}, {"atom": "N201", "bonds_angstrom": {"Si121": 1.699, "Si183": 1.729, "Si102": 1.852}, "bond_angles_degrees": [106.9, 121.8, 130.1], "iao_charge": -1.1, "iao_charge_in_the_clean_stack": -1.08}], "new_bonds_angstrom": {"Si91–N254": 1.77, "Si102–N201": 1.85, "Si103–N219": 1.86, "Si103–N254": 1.76, "Si104–Si110": 2.32, "Si110–N254": 1.75, "N225–H255": 1.01}, "broken_bonds_angstrom": {"Si91–Si103": 3.19, "Si101–Si110": 3.64, "Si110–N201": 3.27}, "largest_move_of_a_host_atom_angstrom": {"within 5 Å": 1.72, "beyond": 0.53}, "hirshfeld_spins": {"Si101": 0.46}, "hyperfine_couplings_MHz": [{"atom": "Si101", "isotope": "Si-29", "isotropic": -265.5, "principal_values": [-392.1, -202.3, -202.0]}, {"atom": "Si121", "isotope": "Si-29", "isotropic": -60.0, "principal_values": [-67.6, -56.4, -56.0]}, {"atom": "Si89", "isotope": "Si-29", "isotropic": -34.2, "principal_values": [-44.0, -29.9, -28.8]}, {"atom": "Si116", "isotope": "Si-29", "isotropic": 11.3, "principal_values": [7.1, 13.1, 13.6]}], "localised_orbitals": [{"eV": 1.53, "spin": "down", "filling": 0.0, "share_on_the_near_atoms": 0.4, "largest_shares": {"Si101": 0.29, "H122": 0.06, "Si92": 0.05}}], "included_correction_for_periodic_images_eV": 0.07}, {"charge": "−2", "net_spin_moment_mu_B": 0, "atoms": [{"atom": "N254", "bonds_angstrom": {"Si104": 1.668, "Si103": 1.673}, "bond_angles_degrees": [157.6], "iao_charge": -1.11}, {"atom": "H255", "bonds_angstrom": {"N225": 1.041}, "iao_charge": 0.31}], "new_bonds_angstrom": {"Si103–N254": 1.67, "Si104–N254": 1.67, "N225–H255": 1.04}, "largest_move_of_a_host_atom_angstrom": {"within 5 Å": 0.46, "beyond": 0.21}, "localised_orbitals": [{"eV": 0.42, "spin": "both", "filling": 1.0, "share_on_the_near_atoms": 0.57, "largest_shares": {"N254": 0.22, "Si94": 0.07, "Si91": 0.06, "Si104": 0.05}}], "included_correction_for_periodic_images_eV": 0.31}], "hydrogen's_vibrations_in_r²SCAN": {"charge": "0", "stretches_with_only_that_bond's_atoms_moving_per_cm": [{"bond": "N219–H255", "length_angstrom": 1.015, "with_H": {"harmonic": 3487, "anharmonic_fundamental": 3324}, "with_D": {"harmonic": 2548, "anharmonic_fundamental": 2461}}], "harmonic_modes_of_its_H_with_all_other_atoms_held_per_cm": [510, 1117, 3372], "their_zero_point_energy_eV": {"H": 0.31, "D": 0.219}}, "higher_forms_with_the_passivant": {"charge +2": {"HSE06": [{"eV_higher": 0.12, "net_spin_moment_mu_B": 0, "new_bonds_angstrom": {"Si93–N254": 1.87, "Si103–Si184": 2.47, "Si103–N219": 1.92, "Si103–N225": 1.76, "Si103–N254": 1.79, "Si104–N225": 1.82, "Si117–N254": 1.85, "N219–H255": 1.03}, "broken_bonds_angstrom": {"Si91–Si103": 4.03, "Si93–Si103": 3.3, "Si103–Si117": 3.05, "Si184–N225": 3.24}}], "r²SCAN": [{"eV_higher": 0.14, "net_spin_moment_mu_B": 0, "new_bonds_angstrom": {"Si93–N254": 1.88, "Si103–Si184": 2.47, "Si103–N219": 1.92, "Si103–N225": 1.76, "Si103–N254": 1.79, "Si104–N225": 1.83, "Si117–N254": 1.86, "N219–H255": 1.03}, "broken_bonds_angstrom": {"Si91–Si103": 3.98, "Si93–Si103": 3.3, "Si103–Si117": 3.07, "Si184–N225": 3.24}}, {"eV_higher": 0.37, "net_spin_moment_mu_B": 0, "new_bonds_angstrom": {"Si91–N254": 2.16, "Si93–N254": 2.03, "Si103–Si184": 2.48, "Si103–N219": 1.91, "Si103–N225": 1.73, "Si103–N254": 1.91, "Si104–N225": 1.83, "Si117–N254": 2.0, "N219–H255": 1.03}, "broken_bonds_angstrom": {"Si91–Si103": 3.29, "Si93–Si103": 3.47, "Si103–Si117": 3.09, "Si184–N225": 3.25}}]}, "charge +1": {"r²SCAN": [{"eV_higher": 0.22, "net_spin_moment_mu_B": 1, "new_bonds_angstrom": {"Si93–N254": 1.87, "Si103–Si184": 2.46, "Si103–N219": 1.92, "Si103–N225": 1.76, "Si103–N254": 1.78, "Si104–N225": 1.83, "Si117–N254": 1.84, "N219–H255": 1.03}, "broken_bonds_angstrom": {"Si91–Si103": 3.86, "Si93–Si103": 3.29, "Si103–Si117": 3.08, "Si184–N225": 3.23}}, {"eV_higher": 0.72, "net_spin_moment_mu_B": 1, "new_bonds_angstrom": {"Si93–N254": 1.87, "Si103–Si184": 2.45, "Si103–N219": 1.8, "Si103–N225": 1.78, "Si103–N254": 1.81, "Si104–N225": 1.82, "Si117–N254": 1.83, "N238–H255": 1.03}, "broken_bonds_angstrom": {"Si91–Si103": 3.87, "Si93–Si103": 3.27, "Si103–Si117": 3.03, "Si184–N225": 3.14}}]}, "charge 0": {"r²SCAN": [{"eV_higher": 0.74, "net_spin_moment_mu_B": 0, "new_bonds_angstrom": {"Si91–N254": 1.78, "Si102–N201": 1.81, "Si103–N219": 1.86, "Si103–N254": 1.74, "Si104–Si110": 2.41, "Si110–N254": 1.71, "N225–H255": 1.01}, "broken_bonds_angstrom": {"Si91–Si103": 3.29, "Si101–Si110": 2.81, "Si102–Si110": 3.29, "Si110–N201": 3.41}}, {"eV_higher": 0.94, "net_spin_moment_mu_B": 0, "new_bonds_angstrom": {"Si93–N254": 1.84, "Si103–N225": 1.82, "Si103–N254": 1.76, "Si104–N254": 1.89, "N219–H255": 1.01}, "broken_bonds_angstrom": {"Si93–Si103": 2.95, "Si104–Si113": 2.69}}, {"eV_higher": 1.11, "net_spin_moment_mu_B": 0, "new_bonds_angstrom": {"Si97–N254": 1.84, "Si103–N254": 1.89, "Si104–N225": 1.82, "Si104–N254": 1.76, "N219–H255": 1.01}, "broken_bonds_angstrom": {"Si97–Si104": 2.98}}, {"eV_higher": 1.3, "net_spin_moment_mu_B": 0, "new_bonds_angstrom": {"Si103–N254": 1.87, "Si104–N254": 1.85, "N219–H255": 1.03, "N225–N254": 1.5}}, {"eV_higher": 1.46, "net_spin_moment_mu_B": 0, "new_bonds_angstrom": {"Si93–N254": 1.84, "Si103–Si184": 2.49, "Si103–N219": 1.75, "Si103–N225": 1.72, "Si103–N254": 1.78, "Si104–N225": 1.75, "Si117–N254": 1.79, "N225–H255": 1.04}, "broken_bonds_angstrom": {"Si91–Si103": 3.85, "Si93–Si103": 3.14, "Si103–Si117": 3.06, "Si110–N225": 3.5, "Si184–N225": 3.47}}, {"eV_higher": 2.11, "net_spin_moment_mu_B": 0, "new_bonds_angstrom": {"Si91–Si93": 2.45, "Si93–N254": 1.83, "Si103–Si184": 2.41, "Si103–N219": 1.79, "Si103–N225": 1.78, "Si103–N254": 1.77, "Si104–N225": 1.82, "Si117–N254": 1.79, "N238–H255": 1.03}, "broken_bonds_angstrom": {"Si91–Si103": 3.87, "Si93–Si100": 3.04, "Si93–Si103": 3.18, "Si103–Si117": 3.09, "Si184–N225": 3.16}}, {"eV_higher": 2.17, "net_spin_moment_mu_B": 0, "new_bonds_angstrom": {"Si91–N254": 1.86, "Si103–N219": 1.81, "Si103–N254": 1.75, "Si104–H255": 1.48, "N225–N254": 1.49}, "broken_bonds_angstrom": {"Si91–Si103": 3.06}}, {"eV_higher": 2.97, "net_spin_moment_mu_B": 0, "new_bonds_angstrom": {"Si103–N219": 1.92, "Si103–N254": 1.88, "Si104–N254": 1.8, "N219–H255": 1.02, "N225–N254": 1.49}, "broken_bonds_angstrom": {"Si109–N219": 3.33}}, {"eV_higher": 3.09, "net_spin_moment_mu_B": 0, "new_bonds_angstrom": {"Si103–N254": 1.83, "Si104–N254": 1.76, "Si104–H255": 1.62, "Si113–H255": 1.69, "N225–N254": 1.49}, "broken_bonds_angstrom": {"Si104–Si113": 3.26}}]}, "charge −1": {"r²SCAN": [{"eV_higher": 0.17, "net_spin_moment_mu_B": 1, "new_bonds_angstrom": {"Si91–N254": 1.71, "Si102–N201": 1.81, "Si103–N225": 1.82, "Si103–N254": 1.71, "Si104–Si110": 2.36, "Si110–N254": 1.78, "N219–H255": 1.01}, "broken_bonds_angstrom": {"Si91–Si103": 3.17, "Si101–Si110": 3.69, "Si110–N201": 3.27}}, {"eV_higher": 0.68, "net_spin_moment_mu_B": 1, "new_bonds_angstrom": {"Si93–N254": 1.87, "Si103–N225": 1.83, "Si103–N254": 1.75, "Si104–N254": 1.88, "N219–H255": 1.01}, "broken_bonds_angstrom": {"Si93–Si103": 2.83}}, {"eV_higher": 0.81, "net_spin_moment_mu_B": 1, "new_bonds_angstrom": {"Si97–N254": 1.89, "Si103–N254": 1.85, "Si104–N225": 1.83, "Si104–N254": 1.75, "N219–H255": 1.02}, "broken_bonds_angstrom": {"Si87–Si97": 2.67, "Si97–Si104": 2.83}}, {"eV_higher": 0.98, "net_spin_moment_mu_B": 1, "new_bonds_angstrom": {"Si103–N254": 1.72, "Si104–N254": 1.72, "N219–H255": 1.03}}, {"eV_higher": 1.2, "net_spin_moment_mu_B": 1, "new_bonds_angstrom": {"Si103–N254": 1.7, "Si104–N254": 1.7, "N225–H255": 1.03}}, {"eV_higher": 2.08, "net_spin_moment_mu_B": 1, "new_bonds_angstrom": {"Si103–N254": 1.84, "Si104–N254": 1.82, "Si184–N219": 1.87, "N219–H255": 1.02, "N225–N254": 1.5}, "broken_bonds_angstrom": {"Si109–N219": 3.64}}, {"eV_higher": 2.88, "net_spin_moment_mu_B": 1, "new_bonds_angstrom": {"Si103–N254": 1.75, "Si104–H255": 1.48, "N225–N254": 1.36}}, {"eV_higher": 2.97, "net_spin_moment_mu_B": 1, "new_bonds_angstrom": {"Si103–N254": 1.8, "Si104–N254": 1.76, "Si104–H255": 1.65, "Si113–H255": 1.64, "N225–N254": 1.48}, "broken_bonds_angstrom": {"Si104–Si113": 3.27}}]}, "charge −2": {"HSE06": [{"eV_higher": 0.15, "net_spin_moment_mu_B": 0, "new_bonds_angstrom": {"Si103–N225": 1.87, "Si103–N254": 1.68, "Si104–N254": 1.68, "N219–H255": 1.03}, "broken_bonds_angstrom": {"Si93–Si103": 2.93}}], "r²SCAN": [{"eV_higher": 0.04, "net_spin_moment_mu_B": 0, "new_bonds_angstrom": {"Si103–N254": 1.68, "Si104–N254": 1.68, "N219–H255": 1.03}}, {"eV_higher": 0.2, "net_spin_moment_mu_B": 0, "new_bonds_angstrom": {"Si103–N225": 1.89, "Si103–N254": 1.69, "Si104–N254": 1.68, "N219–H255": 1.03}, "broken_bonds_angstrom": {"Si93–Si103": 2.9}}, {"eV_higher": 1.57, "net_spin_moment_mu_B": 0, "new_bonds_angstrom": {"Si103–N254": 1.84, "Si104–N254": 1.81, "Si184–N219": 1.84, "N219–H255": 1.02, "N225–N254": 1.49}, "broken_bonds_angstrom": {"Si109–N219": 3.4}}, {"eV_higher": 2.36, "net_spin_moment_mu_B": 0, "new_bonds_angstrom": {"Si103–N254": 1.71, "Si104–H255": 1.48, "Si110–N254": 1.95, "N225–N254": 1.46}}]}}, "run_times": ["r²SCAN relaxation in our DFT code, 24 runs (253 to 254 atoms): 48 to 325 s each on 16 vCPUs (AMD EPYC, Intel Xeon).", "search of the defect's forms with the learned potential PET-MAD, 6 runs (253 to 254 atoms): 380 to 999 s each on 16 vCPUs (AMD EPYC, Intel Xeon).", "r²SCAN single point with a search for lower states in our DFT code, 4 runs (253 to 254 atoms): 81 to 164 s each on 16 vCPUs (AMD EPYC).", "r²SCAN rough single points on the proposed forms in our DFT code, 17 runs (253 to 254 atoms): 26 to 268 s each on 16 vCPUs (AMD EPYC, AMD EPYC 9755, Intel Xeon, Intel Xeon Platinum 8488C).", "r²SCAN relaxation in our DFT code, 93 runs (253 to 254 atoms): 10 to 24 s each on one H100.", "relaxations with a learned potential, and not DFT, 22 runs (253 to 254 atoms): 5 to 18 s each on one shared H100.", "r²SCAN single point with a search for lower states in our DFT code, 15 runs (253 to 254 atoms): 10 to 19 s each on one H100.", "HSE06 relaxation in our DFT code (253 atoms): 280 s on 16 vCPUs (AMD EPYC).", "HSE06 single point with a search for lower states in our DFT code (253 atoms): 389 s on 32 vCPUs (AMD EPYC).", "HSE06 relaxation in our DFT code, 19 runs (253 to 254 atoms): 14 to 32 s each on one H100.", "HSE06 single point with a search for lower states in our DFT code, 10 runs (253 to 254 atoms): 29 to 36 s each on one H100.", "HISS single point with a search for lower states in our DFT code, 9 runs (253 to 254 atoms): 43 to 63 s each on one H100.", "HISS single point with a search for lower states in our DFT code (253 atoms): 376 s on 32 vCPUs (AMD EPYC).", "TASK single point with a search for lower states in our DFT code, 9 runs (253 to 254 atoms): 10 to 14 s each on one H100.", "TASK single point with a search for lower states in our DFT code (253 atoms): 80 s on 16 vCPUs (AMD EPYC).", "r²SCAN displacements of hydrogen in our DFT code (254 atoms): 473 s on 16 vCPUs (Intel Xeon 6975P-C).", "HSE06 relaxation in our DFT code (254 atoms): 26 s on one H200.", "HSE06 single point with a search for lower states in our DFT code, 2 runs (254 atoms): 33 s each on one H200."]}